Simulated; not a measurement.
{"title": "SiH₃Cl(g) → SiH₂Cl* + H*, at the two atoms of one dimer (bare Si and bare Si) on otherwise H-covered Si(001)-2×1", "sort": "dissociative adsorption", "process": "epitaxy on Si from the vapour, or its doping, pretreatment or contamination", "equation": "SiH₃Cl(g) → SiH₂Cl* + H*", "surface": "H-covered Si(001)-2×1: rows of dimers, eight to a cell. Each dangling bond bears H, except at the reacting site. The site is the two atoms of one dimer (Si and Si), which are bare. What it costs to uncover a site isn't counted. In the equation, * marks a group on the surface.", "molecules": ["chlorosilane"], "series": [{"series": "dissociative adsorption, as the reaction changes (crystal: Si; face: (001)-2×1; cover of the other sites: H; at the two atoms of one dimer (bare Si and bare Si))", "what_changes": "the reaction", "here": "SiH₃Cl(g) → SiH₂Cl* + H*"}, {"series": "dissociative adsorption, as the cover of the other sites changes (reaction: SiH₃Cl(g) → SiH₂Cl* + H*; crystal: Si; face: (001)-2×1; at the two atoms of one dimer (bare Si and bare Si))", "what_changes": "the cover of the other sites", "here": "H"}, {"series": "dissociative adsorption, as the crystal changes (reaction: SiH₃Cl(g) → SiH₂Cl* + H*; face: (001)-2×1; cover of the other sites: H; site: the two atoms of one dimer)", "what_changes": "the crystal", "here": "Si, at the two atoms of one dimer (bare Si and bare Si)"}, {"series": "dissociative adsorption, as the face changes (reaction: SiH₃Cl(g) → SiH₂Cl* + H*; crystal: Si; cover of the other sites: H)", "what_changes": "the face", "here": "(001)-2×1, at the two atoms of one dimer (bare Si and bare Si)"}, {"series": "dissociative adsorption, as the site changes (reaction: SiH₃Cl(g) → SiH₂Cl* + H*; crystal: Si; face: (001)-2×1; cover of the other sites: H)", "what_changes": "the site", "here": "at the two atoms of one dimer (bare Si and bare Si)"}, {"series": "dissociative adsorption, as the site's atoms change (reaction: SiH₃Cl(g) → SiH₂Cl* + H*; crystal: Si; face: (001)-2×1; cover of the other sites: H; site: the two atoms of one dimer)", "what_changes": "the site's atoms", "here": "at the two atoms of one dimer (bare Si and bare Si)"}], "method": {"slab": "The slab has 7 atomic layers, and was built at the bulk's r²SCAN+rVV10 lattice constants. Its lowest two layers are held, as is the underside's ending of H. The top's reconstruction and cover were chosen, and weren't tested against others. For this record DFT relaxed all but the 64 held atoms of the slab's 158 (Si₁₁₂H₄₆), in a periodic cell of 15.37 by 15.37 Å at 90° (2.36 nm²) that is 27.5 Å high.", "dft": "Plane-wave PAW DFT in our DFT code, with a cutoff of 510 eV (around which the plane waves fade out), the single k-point (0.25, 0.25), Gaussian smearing of 0.02 eV and a dipole correction. Each gas is one molecule in a box, at the same cutoff. Structures were converged on r²SCAN+rVV10's own forces, to 0.03 eV/Å unless a doubt says otherwise, by our optimiser, in which a learned potential only chooses the next point. Each energy is then a single point with a search for lower electronic states, magnetic ones included. The values in HSE06-D3(BJ), rev-vdW-DF2 and RPBE are such single points on r²SCAN+rVV10's structures, and not those methods' own minima or saddles. RPBE has no dispersion term, so can put a state that dispersion binds, as it does a large adsorbed molecule, far too high.", "search": "Paths were searched with the potential PET-MAD (PET-MAD-S 1.6, learned from r²SCAN without spin), with D3(BJ) added. From 2 choices of reacting atoms it relaxed 103 poses with the bonds half made, tried to climb from 12 of them to saddles, and drove the bonds from 10 other starts, and found 3 paths, repeats included. 3 of the lowest paths were then tried in DFT. The record gives one that runs downhill from the gas if there is one, and otherwise the lowest, preferring those without side reactions. Each saddle has a negative curvature in DFT, and was followed down on both sides. A lower path, or another reaction altogether, may exist. Any barrier between the gas and the path's start wasn't searched for in DFT.", "clusters": "A value “on a cluster” is the slab's in HSE06-D3(BJ), plus the named method's less HSE06-D3(BJ)'s on H15ClSi10, which is cut from each structure around the reacting atoms, with H on its 12 cut bonds. A gas is its own cluster. Those runs are our DFT code's, all-electron and scalar-relativistic, with the functionals in x2c-TZVPPall with added diffuse functions, and with no counterpoise correction. CCSD(T) is on restricted Hartree–Fock orbitals, with a frozen core and frozen natural orbitals, in x2c-TZVPPall, and MP2 adds the step to x2c-QZVPPall with diffuse functions, without extrapolating. Whatever the cluster leaves out, such as most of a molecule's binding by dispersion, stays the hybrid's. As a test of the cut, the change from r²SCAN+rVV10 to HSE06-D3(BJ) in the reaction energy differs by 0.03 eV between cluster and slab, or 1% of that value.", "zero_point_terms": "They are harmonic, from the vibrations of 11 atoms at and around the reacting bonds, with all the others held. Each is for r²SCAN+rVV10's own states, and needn't suit a method whose value is between others.", "warnings": "The optimiser's points go through the program's interface for dynamics, which can warn of a trajectory's energy whenever the search jumps to an unrelated structure. A real change of electronic state at a given structure shows against its single point, and is then listed as a doubt."}, "known_errors": ["This sort of step missed our check against measurements. Against 3 measured activation energies of hydrides' and HCl's sticking on Si(001) and Ge(001), with zero-point terms added and the lowest of our mechanisms for each, r²SCAN+rVV10 was off by 0.33 eV on average (98% of their mean size), and too low in each. On the same structures the error was 0.26 eV (77%) in HSE06-D3(BJ), 0.21 eV (62%) in rev-vdW-DF2, 0.19 eV (57%) in RPBE. An apparent activation energy of sticking is only a rough measure of the saddle's energy from the gas.", "In 94 random steps of this kind, a second search with two to four times the tries found a path more than 0.1 eV lower, or one with no barrier, in 6, where barriers averaged 1.0 eV. Six slower ones hadn't ended, and neither search can find a mechanism that wasn't among its routes.", "On our structures, mostly of non-metals, VASP's single points repeated 133 of r²SCAN+rVV10's barriers to 0.008 eV on average (1% of their mean size), and 159 reaction energies to 0.012 eV (1%). A finer k-mesh moved such values by under 0.01 eV on average (under 1%), and by 0.17 eV at most.", "Energies are electronic ones, extrapolated to no smearing, with no zero-point, thermal or entropy terms and no spin–orbit coupling. They hold for this slab and coverage, and the slab's size wasn't varied for this case."], "reacting_bonds": {"site_and_mechanism": "SiH₂Cl goes to a surface Si atom and H to the other", "bonds_to_form": ["Si159–Si11", "H161–Si12"], "bonds_to_break": ["Si159–H161"]}, "outcome": "One saddle was found on the path.", "values": [{"quantity": "barrier", "definition": "The energy of the saddle less that of the path's start.", "eV": {"r²SCAN+rVV10": 0.04, "CCSD(T) on a cluster": 0.13, "HSE06-D3(BJ)": 0.06, "rev-vdW-DF2": 0.1, "RPBE": 0.12, "ωB97M-V on a cluster": 0.13}, "agreement": "The slab's 3 methods with dispersion span 0.06 eV.", "zero_point_term_to_add_eV": {"r²SCAN+rVV10": -0.01}}, {"quantity": "saddle's energy from the gas", "definition": "The energy of the saddle less that of the reactants apart. It's negative where the saddle lies below the gas's level.", "eV": {"r²SCAN+rVV10": -0.38, "CCSD(T) on a cluster": -0.21, "HSE06-D3(BJ)": -0.51, "rev-vdW-DF2": -0.28, "RPBE": 0.12, "ωB97M-V on a cluster": -0.33}, "agreement": "The slab's 3 methods with dispersion agree on the sign, and span 0.23 eV, or 61% of r²SCAN+rVV10's value. RPBE, without dispersion, has the opposite sign to r²SCAN+rVV10.", "zero_point_term_to_add_eV": {"r²SCAN+rVV10": 0.01}}, {"quantity": "reverse barrier", "definition": "The energy of the saddle less that of the path's end.", "eV": {"r²SCAN+rVV10": 2.06, "CCSD(T) on a cluster": 2.22, "HSE06-D3(BJ)": 2.05, "rev-vdW-DF2": 1.95, "RPBE": 1.9, "ωB97M-V on a cluster": 2.16}, "agreement": "The slab's 3 methods with dispersion span 0.11 eV, or 5% of r²SCAN+rVV10's value.", "zero_point_term_to_add_eV": {"r²SCAN+rVV10": -0.02}}, {"quantity": "adsorption energy", "definition": "The energy of the path's start less that of the reactants apart. It's negative where the gas binds, before it reacts. Only places near the reacting sites were searched.", "eV": {"r²SCAN+rVV10": -0.42, "CCSD(T) on a cluster": -0.34, "HSE06-D3(BJ)": -0.56, "rev-vdW-DF2": -0.39, "RPBE": 0.01, "ωB97M-V on a cluster": -0.46}, "agreement": "The slab's 3 methods with dispersion agree on the sign, and span 0.17 eV, or 40% of r²SCAN+rVV10's value.", "zero_point_term_to_add_eV": {"r²SCAN+rVV10": 0.02}}, {"quantity": "reaction energy", "definition": "The energy of the path's end less that of the reactants apart. It's negative where the step releases energy. The product is the minimum in which this path ends, and may not be the lowest.", "eV": {"r²SCAN+rVV10": -2.44, "CCSD(T) on a cluster": -2.43, "HSE06-D3(BJ)": -2.55, "rev-vdW-DF2": -2.23, "RPBE": -1.78, "ωB97M-V on a cluster": -2.48}, "agreement": "The slab's 3 methods with dispersion agree on the sign, and span 0.32 eV, or 13% of r²SCAN+rVV10's value. RPBE, without dispersion, has the same sign as r²SCAN+rVV10.", "zero_point_term_to_add_eV": {"r²SCAN+rVV10": 0.04}}], "rate_constants": {"about": "log₁₀ of rates in s⁻¹ over one saddle at one site, by harmonic transition-state theory. Each takes its method's energies, and r²SCAN+rVV10's quantum vibrations of the atoms that the zero-point terms cover, with those under 50 cm⁻¹ raised to that. The spread is that of the methods with dispersion. It isn't the whole error, since tunnelling, other paths, anharmonic motion and the other atoms' entropy are left out. None is given where a barrier is too low for the theory, or from a molecule that the method binds by under 3kT. They haven't been checked against measurements, and aren't rates of growth or etching.", "tables": [{"of": "From the gas over the saddle. It's for a free site and an ideal gas at 1 Torr, and holds while adsorbed molecules mostly desorb again. None is given where they would mostly fill the site.", "rates": [{"celsius": 400, "log10_per_second": {"r²SCAN+rVV10": 3.9, "CCSD(T) on a cluster": 2.6, "HSE06-D3(BJ)": null, "rev-vdW-DF2": 3.1, "RPBE": 0.1, "ωB97M-V on a cluster": 3.5}}, {"celsius": 600, "log10_per_second": {"r²SCAN+rVV10": 3.4, "CCSD(T) on a cluster": 2.4, "HSE06-D3(BJ)": 4.1, "rev-vdW-DF2": 2.8, "RPBE": 0.5, "ωB97M-V on a cluster": 3.1}, "spread_in_decades": 1.7}, {"celsius": 800, "log10_per_second": {"r²SCAN+rVV10": 3.1, "CCSD(T) on a cluster": 2.3, "HSE06-D3(BJ)": 3.7, "rev-vdW-DF2": 2.7, "RPBE": 0.8, "ωB97M-V on a cluster": 2.9}, "spread_in_decades": 1.4}, {"celsius": 1000, "log10_per_second": {"r²SCAN+rVV10": 3.0, "CCSD(T) on a cluster": 2.3, "HSE06-D3(BJ)": 3.5, "rev-vdW-DF2": 2.6, "RPBE": 1.0, "ωB97M-V on a cluster": 2.8}, "spread_in_decades": 1.2}]}, {"of": "From the path's start over the saddle. The molecule can desorb instead, so this doesn't rank gases by how readily they react.", "rates": [{"celsius": 400, "log10_per_second": {"r²SCAN+rVV10": 11.8, "CCSD(T) on a cluster": 11.1, "HSE06-D3(BJ)": 11.7, "rev-vdW-DF2": 11.4, "RPBE": null, "ωB97M-V on a cluster": 11.2}, "spread_in_decades": 0.7}, {"celsius": 600, "log10_per_second": {"r²SCAN+rVV10": 11.9, "CCSD(T) on a cluster": 11.4, "HSE06-D3(BJ)": 11.8, "rev-vdW-DF2": 11.5, "RPBE": null, "ωB97M-V on a cluster": 11.4}, "spread_in_decades": 0.5}, {"celsius": 800, "log10_per_second": {"r²SCAN+rVV10": 11.9, "CCSD(T) on a cluster": 11.5, "HSE06-D3(BJ)": 11.8, "rev-vdW-DF2": 11.6, "RPBE": null, "ωB97M-V on a cluster": 11.5}, "spread_in_decades": 0.4}, {"celsius": 1000, "log10_per_second": {"r²SCAN+rVV10": 12.0, "CCSD(T) on a cluster": null, "HSE06-D3(BJ)": 11.9, "rev-vdW-DF2": 11.7, "RPBE": null, "ωB97M-V on a cluster": 11.6}}]}, {"of": "Backwards from the path's end over the saddle.", "rates": [{"celsius": 400, "log10_per_second": {"r²SCAN+rVV10": -2.8, "CCSD(T) on a cluster": -4.0, "HSE06-D3(BJ)": -2.8, "rev-vdW-DF2": -2.0, "RPBE": -1.7, "ωB97M-V on a cluster": -3.6}, "spread_in_decades": 2.0}, {"celsius": 600, "log10_per_second": {"r²SCAN+rVV10": 0.7, "CCSD(T) on a cluster": -0.2, "HSE06-D3(BJ)": 0.7, "rev-vdW-DF2": 1.3, "RPBE": 1.6, "ωB97M-V on a cluster": 0.1}, "spread_in_decades": 1.5}, {"celsius": 800, "log10_per_second": {"r²SCAN+rVV10": 2.9, "CCSD(T) on a cluster": 2.1, "HSE06-D3(BJ)": 2.9, "rev-vdW-DF2": 3.4, "RPBE": 3.6, "ωB97M-V on a cluster": 2.4}, "spread_in_decades": 1.3}, {"celsius": 1000, "log10_per_second": {"r²SCAN+rVV10": 4.4, "CCSD(T) on a cluster": 3.8, "HSE06-D3(BJ)": 4.4, "rev-vdW-DF2": 4.8, "RPBE": 5.0, "ωB97M-V on a cluster": 4.0}, "spread_in_decades": 1.0}]}]}, "notes": ["HSE06-D3(BJ)'s values, and those on a cluster that build on them, are less sure, since the program warned of the surface before the step and the saddle (dispersion reference change)."], "states": {"about": "All of these are r²SCAN+rVV10's, unless a key names another method. An atom's number is its place in the cell, and a bonded neighbour is any atom within about 1.3 times the sum of the covalent radii, which at a saddle can be a mere contact. Energies count from the surface before the step, with any arriving gas far away. An imaginary wavenumber is from DFT's curvature along a direction that the optimiser's model gave, so its size is a lower limit. Stiff vibrations are the harmonic ones above 1300 cm⁻¹, of the atoms around the reacting bonds alone. Bader's charges are left out where their basins were doubtful, and on a slab with covalent bonds between like atoms, where their signs can mislead. Löwdin's are on another scale, and are too positive by the electrons that their orbitals miss, as their mean shows. A slab's gap and edges are those of the whole thin slab at its k-points, surface states and underside included, so they aren't the material's own. Those points omit Γ, so they can overstate even the slab's gap, and serve only to compare states. Where a molecule has no bound empty level, its LUMO is a state of its box. The dipole is the whole cell's, and is positive where its positive end is on top.", "in_order": [{"state": "the surface before the step", "is": "a minimum", "bonded_neighbours_Å": {"Si11": "Si12 2.30, Si23 2.38, Si27 2.38", "Si12": "Si11 2.30, Si28 2.33, Si24 2.33"}, "loewdin_charges_e": {"Si11": -0.14, "Si12": 0.22, "mean of all atoms": 0.04}, "gap_eV": {"r²SCAN+rVV10": 1.17, "HSE06-D3(BJ)": 1.56}, "band_edges_from_the_vacuum_eV": {"r²SCAN+rVV10": {"highest_filled": -5.15, "lowest_empty": -3.97}, "HSE06-D3(BJ)": {"highest_filled": -5.33, "lowest_empty": -3.77}}, "dipole_e_Å": 0.14}, {"state": "the arriving gas", "is": "a molecule of SiH₃Cl", "lengths_Å": {"Si159–H161": 1.48}, "stiff_vibrations_per_cm": [2246, 2255, 2256], "bonded_neighbours_Å": {"Si159": "H162 1.48, H161 1.48, H163 1.48, Cl160 2.05", "H161": "Si159 1.48"}, "loewdin_charges_e": {"Si159": 0.8, "H161": -0.08, "mean of all atoms": 0.06}, "homo_lumo_gap_eV": {"r²SCAN+rVV10": 7.31, "HSE06-D3(BJ)": 7.88}}, {"state": "the path's start", "is": "a minimum", "energy_eV": -0.42, "lengths_Å": {"Si159–Si11": 3.32, "H161–Si12": 1.8, "Si159–H161": 1.55}, "stiff_vibrations_per_cm": [1813, 2277, 2310], "bonded_neighbours_Å": {"Si11": "Si12 2.36, Si27 2.38, Si23 2.38", "Si12": "H161 1.80, Si28 2.34, Si24 2.34, Si11 2.36, Si159 2.93", "Si159": "H162 1.47, H163 1.47, H161 1.55, Cl160 2.06, Si12 2.93", "H161": "Si159 1.55, Si12 1.80"}, "loewdin_charges_e": {"Si11": -0.21, "Si12": 0.23, "Si159": 0.83, "H161": -0.08, "mean of all atoms": 0.04}, "gap_eV": {"r²SCAN+rVV10": 1.6, "HSE06-D3(BJ)": 2.02}, "dipole_e_Å": 0.27, "other_bonds_since_the_reactants": "Si12–Si159 formed"}, {"state": "the saddle", "is": "a saddle", "energy_eV": -0.38, "lengths_Å": {"Si159–Si11": 2.78, "H161–Si12": 1.65, "Si159–H161": 1.63}, "angles_deg": {"H161–Si159–Si11": 85, "Si159–H161–Si12": 111}, "imaginary_wavenumber_per_cm": 56, "stiff_vibrations_per_cm": [1346, 1608, 2233, 2285], "bonded_neighbours_Å": {"Si11": "Si12 2.37, Si27 2.37, Si23 2.37, Si159 2.78", "Si12": "H161 1.65, Si28 2.34, Si24 2.34, Si11 2.37, Si159 2.71", "Si159": "H162 1.47, H163 1.47, H161 1.63, Cl160 2.12, Si12 2.71, Si11 2.78", "H161": "Si159 1.63, Si12 1.65"}, "loewdin_charges_e": {"Si11": -0.19, "Si12": 0.23, "Si159": 0.79, "H161": -0.04, "mean of all atoms": 0.04}, "gap_eV": {"r²SCAN+rVV10": 1.72, "HSE06-D3(BJ)": 2.14}, "dipole_e_Å": 0.04}, {"state": "the path's end", "is": "a minimum", "energy_eV": -2.44, "lengths_Å": {"Si159–Si11": 2.33, "H161–Si12": 1.49, "Si159–H161": 3.8}, "stiff_vibrations_per_cm": [2165, 2203, 2216], "bonded_neighbours_Å": {"Si11": "Si159 2.33, Si23 2.36, Si27 2.36, Si12 2.41", "Si12": "H161 1.49, Si24 2.35, Si28 2.36, Si11 2.41", "Si159": "H162 1.48, H163 1.48, Cl160 2.07, Si11 2.33", "H161": "Si12 1.49"}, "loewdin_charges_e": {"Si11": -0.01, "Si12": 0.16, "Si159": 0.64, "H161": -0.04, "mean of all atoms": 0.04}, "gap_eV": {"r²SCAN+rVV10": 1.97, "HSE06-D3(BJ)": 2.43}, "dipole_e_Å": 0.07}]}, "structures": {"about": "Positions in Å of the reacting groups and the atoms that hold them, with the vacuum along +z. The slab is periodic in its plane, so two bonded atoms may be printed a cell apart. The minima and saddles are r²SCAN+rVV10's.", "the path's start": "Si11 8.24 7.69 15.23; Si12 10.52 7.69 14.64; Si23 7.81 5.83 13.80; Si24 11.42 5.72 13.74; Si27 7.81 9.55 13.80; Si28 11.42 9.66 13.74; Si159 10.59 7.73 17.56; Cl160 12.16 7.76 18.89; H161 11.37 7.69 16.22; H162 9.85 6.46 17.71; H163 9.85 8.99 17.66", "the saddle": "Si11 8.27 7.68 15.16; Si12 10.58 7.69 14.67; Si23 7.81 5.80 13.79; Si24 11.42 5.70 13.74; Si27 7.81 9.57 13.79; Si28 11.42 9.67 13.73; Si159 10.01 7.92 17.30; Cl160 11.62 8.18 18.65; H161 11.19 7.69 16.20; H162 9.42 6.67 17.78; H163 9.41 9.27 17.35", "the path's end": "Si11 8.41 7.69 14.97; Si12 10.82 7.68 14.98; Si23 7.79 5.76 13.76; Si24 11.42 5.76 13.76; Si27 7.80 9.62 13.76; Si28 11.42 9.62 13.77; Si159 7.63 7.76 17.17; Cl160 8.76 9.14 18.21; H161 11.34 7.68 16.38; H162 7.77 6.46 17.87; H163 6.21 8.19 17.24"}, "run_times": ["relaxations with the learned potential PET-MAD and D3(BJ) (158 atoms): 36 s on 8 vCPUs (Intel Xeon).", "search for the step's paths with the learned potential PET-MAD and D3(BJ) (163 atoms): 3,251 s on 16 vCPUs (AMD EPYC).", "r²SCAN+rVV10 relaxation in our DFT code, with the learned potential PET-MAD choosing the steps, 4 runs (158 to 163 atoms): 67 to 294 s each on 16 vCPUs (AMD EPYC).", "r²SCAN+rVV10 single point in our DFT code, with a search for lower electronic states, 7 runs (158 to 163 atoms): 145 to 176 s each on 16 vCPUs (AMD EPYC).", "r²SCAN+rVV10 relaxation of a molecule in our DFT code, with the learned potential PET-MAD choosing the steps (5 atoms): 15 s on 8 vCPUs (AMD EPYC).", "r²SCAN+rVV10 single point of a molecule in our DFT code, with a search for lower electronic states (5 atoms): 17 s on 8 vCPUs (AMD EPYC).", "r²SCAN+rVV10 search for saddles and their ends in our DFT code, with the learned potential PET-MAD choosing the steps (163 atoms): 1,553 s on 16 vCPUs (Intel Xeon).", "rev-vdW-DF2 single point of a molecule in our DFT code, with a search for lower electronic states (5 atoms): 19 s on 8 vCPUs (AMD EPYC).", "RPBE single point of a molecule in our DFT code, with a search for lower electronic states (5 atoms): 10 s on 8 vCPUs (AMD EPYC).", "HSE06-D3(BJ) single point of a molecule in our DFT code, with a search for lower electronic states (5 atoms): 18 s on 8 vCPUs (AMD EPYC).", "rev-vdW-DF2 single point in our DFT code, with a search for lower electronic states (158 atoms): 67 s on 16 vCPUs (AMD EPYC).", "RPBE single point in our DFT code, with a search for lower electronic states (158 atoms): 57 s on 16 vCPUs (AMD EPYC).", "HSE06-D3(BJ) single point in our DFT code, with a search for lower electronic states (158 atoms): 22 s on one H200.", "rev-vdW-DF2 single points on 3 structures in our DFT code, with a search for lower electronic states (163 atoms): 345 s on 16 vCPUs (AMD EPYC).", "RPBE single points on 3 structures in our DFT code, with a search for lower electronic states (163 atoms): 332 s on 16 vCPUs (AMD EPYC).", "HSE06-D3(BJ) single points on 3 structures in our DFT code, with a search for lower electronic states (163 atoms): 66 s on one H200.", "r²SCAN+rVV10 force constants by finite differences in our DFT code, 4 runs (158 to 163 atoms): 352 to 2,152 s each on 16 vCPUs (AMD EPYC, Intel Xeon).", "r²SCAN+rVV10 force constants by finite differences in our DFT code (5 atoms): 81 s on 8 vCPUs (AMD EPYC).", "single points of a molecule or a capped cluster in HSE06-D3(BJ), ωB97M-V, r²SCAN+rVV10, in a triple-zeta basis, in our DFT code, 5 runs (5 to 26 atoms): 8 to 47 s each on 8 vCPUs (AMD EPYC).", "CCSD(T) of a molecule or a capped cluster in a triple-zeta basis, with MP2 in a quadruple-zeta one, in our DFT code, 4 runs (21 to 26 atoms): 60 to 205 s each on 32 vCPUs (AMD EPYC).", "CCSD(T) of a molecule or a capped cluster in a triple-zeta basis, with MP2 in a quadruple-zeta one, in our DFT code (5 atoms): 10 s on 8 vCPUs (AMD EPYC)."]}